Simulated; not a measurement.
{"step": "C2H2* → 2 CH*", "face": "Rh(211)", "about": "Part of a network of reactions for the thermal atomic layer deposition of Rh on itself. The slab was cut from the crystal at rev-vdW-DF2's lattice (a = 3.811 Å), and is 8.4 Å thick, with its lowest 50% of atoms held. It has (111) terraces three atoms wide, between (100) steps. In rev-vdW-DF2's tests of this slab with Cl, CO and an adatom, a finer k-mesh than the energies' moved an energy of adsorption by up to 0.02 eV (1.3%), a wider cell (where the site was the same) by 0.006 eV (0.4%), and more held layers by 0.03 eV (1.7%), where the percentages are of those energies' mean size. The clean slab has no moment in rev-vdW-DF2, but r²SCAN+rVV10 has a magnetic state that is 2 meV an atom lower, which isn't used.", "method": "Plane-wave PAW DFT in our DFT code. rev-vdW-DF2 made the structures and vibrations, from starts that learned potentials proposed, and r²SCAN+rVV10, optB88-vdW and RPBE are single points on those structures. optB88-vdW is close kin to rev-vdW-DF2, so their agreement shows little, and RPBE has no dispersion, so it binds large fragments too weakly. A star marks what is adsorbed. Each fragment is alone in its cell on a clean face, where a film that grows is crowded and rough. Energies are electronic, with no zero-point energy unless they say so. The slab is Rh72, with its lowest 36 atoms held, in a cell of 1.07 nm² by 25 Å, with a dipole correction. Its k-mesh is 2×2 shifted for structures and 3×3 for energies, which are extrapolated from a Gaussian smearing of 0.2 eV. Each energy had a search for lower electronic states. rev-vdW-DF2's also tested for a magnet, and the other methods have spin only where it found one. Wavenumbers are with the slab held still, so by the reduced mass the stretch of a bond to one of its atoms is too low, by up to about half where that atom is much the lighter. Reactants and products are each at their lowest found, and apart, from runs that aren't among those timed here. Free molecules and solids were relaxed in rev-vdW-DF2 too, in cells and meshes of their own, and each method has one cutoff for them and the slab. Atoms count as bonded within 1.22 times the sum of their covalent radii plus 0.1 Å, and hollows of different stacking aren't told apart.", "search": "The learned potential PET-MAD began 18 scans and 40 guesses with the bonds half made, and refined the lowest, which it also tried at 24 other places. Another learned potential climbed from 32 copies of the lowest tops. DFT tried 3 of the lowest paths, and a lower one may exist. Moves between sites and conformers are taken to be faster than the step. One calculator jumped between all these structures, which is the likely cause of any warning on its trajectory's energy.", "known_errors": ["Against 15 barriers of small molecules on Ru, Rh, Ir and NiAl, derived from measurements (three are those of functionals that match molecular beams, one of them RPBE), the mean absolute error was 0.41 eV (46% of the mean size) in rev-vdW-DF2, 0.50 (55%) in r²SCAN+rVV10, 0.35 (39%) in optB88-vdW and 0.16 (18%) in RPBE. On average rev-vdW-DF2 put the 7 from the gas 0.56 eV (77%) too low, the 5 splittings on the surface 0.29 eV (31%) too low and the 3 recombinations 0.28 eV (22%) too high. In rev-vdW-DF2, 29 differences between them of over 0.2 eV (0.87 on average) were 58% off, and 86% had the right sign. So rev-vdW-DF2 missed our pass mark (0.2 eV and 25%, with differences under 50% off and 85% right in sign). RPBE met it. Trends between faces are barely tested. No measured case had a halogen, a precursor or a large ligand, or was on Mo or a silicide.", "A random 162 steps were searched again on PET-MAD alone, about three times as hard and from another seed. In rev-vdW-DF2 its top was over 0.1 eV lower (about 14% of a typical barrier) in 24, and that much higher in 11. Only 10 of the lower ones were converged saddles that lead to the products, and those were at most 0.5 eV lower.", "As a test of the program alone, VASP made r²SCAN+rVV10 single points on the same structures for 1099 steps of smaller fragments without spin. Its barriers differed from our DFT code's by a mean 0.004 eV (0.6% of their mean size), and by at most 0.03."], "outcome": "The top is a saddle that was converged on DFT's forces, with a negative curvature along its mode. DFT relaxations from its two sides gave the structures before and after it. Those could stop at 0.05 eV/Å, so either may be a shelf and no true minimum. The C–C distance is already 2.16 Å in the minimum before this saddle, which is past what counts as a bond. DFT also followed that first stretch, and its top lies 0.08 eV lower in rev-vdW-DF2, though that is no converged saddle.", "top_above_the_reactants_eV": {"rev-vdW-DF2": 1.2, "r²SCAN+rVV10": 1.26, "optB88-vdW": 1.21, "RPBE": 1.06, "range": "0.20 eV, 17% of their mean size (0.06 eV without RPBE)"}, "top_above_the_free_molecule_eV": {"rev-vdW-DF2": -1.95, "r²SCAN+rVV10": -2.24, "optB88-vdW": -1.77, "RPBE": -1.19, "range": "1.05 eV, 59% of their mean size (0.47 eV without RPBE)", "signs": "agree"}, "reaction_energy_eV": {"rev-vdW-DF2": -0.29, "r²SCAN+rVV10": -0.42, "optB88-vdW": -0.16, "RPBE": -0.23, "range": "0.26 eV, 95% of their mean size (0.26 eV without RPBE)", "signs": "agree"}, "rates": {"about": "By transition-state theory, at kT/h over the highest in free energy of the top and the two sides, with no tunnelling, diffusion or count of equivalent paths. Where two fragments meet, a constant is per site, and is to be multiplied by both coverages. The adsorbate's atoms vibrate harmonically on a rigid slab, with imaginary modes and those under 50 cm⁻¹ raised to that, which understates the entropy of what is loosely bound.", "°C": [200, 300, 400], "forward": {"rev-vdW-DF2_zero_point_change_to_the_top_eV": -0.07, "rev-vdW-DF2_prefactor_over_the_top_at_300_°C_per_s": "6.1e+12", "log10_rate_constant_per_s": {"rev-vdW-DF2": [0.7, 2.9, 4.4], "r²SCAN+rVV10": [0.1, 2.4, 4.0], "optB88-vdW": [0.6, 2.8, 4.3], "RPBE": [2.2, 4.1, 5.4], "range": [2.1, 1.7, 1.4], "range_without_RPBE": [0.6, 0.5, 0.4]}}, "backward": {"rev-vdW-DF2_zero_point_change_to_the_top_eV": 0.02, "rev-vdW-DF2_prefactor_over_the_top_at_300_°C_per_s": "4.3e+12", "log10_rate_constant_per_s": {"rev-vdW-DF2": [-3.4, -0.6, 1.3], "r²SCAN+rVV10": [-5.4, -2.3, 0.0], "optB88-vdW": [-2.1, 0.4, 2.3], "RPBE": [-1.4, 1.1, 2.8], "range": [4.0, 3.4, 2.8], "range_without_RPBE": [3.3, 2.7, 2.3]}}, "from_the_gas": {"about": "Of an ideal gas that is trapped at every collision, and then either leaves or takes this step, on 15 sites a nm².", "collisions_per_site_and_s_at_10_Pa": [16000.0, 14000.0, 13000.0], "log10_chance_per_collision": {"rev-vdW-DF2": [0.0, 0.0, 0.0], "r²SCAN+rVV10": [0.0, 0.0, 0.0], "optB88-vdW": [0.0, 0.0, 0.0], "RPBE": [0.0, 0.0, 0.0], "range": [0.0, 0.0, 0.0], "range_without_RPBE": [0.0, 0.0, 0.0]}}}, "in_rev-vdW-DF2": {"apart": {"C2H2*": "C to 2 Rh (×2)", "CH*": "C to 4 Rh"}, "along_the_path": {"before": {"eV_against_the_top_on_the_structures_mesh": -0.08, "parting_C1–C3_Å": 2.16, "bonded": "C to 3 Rh (×2)"}, "top": {"eV_against_the_top_on_the_structures_mesh": 0.0, "parting_C1–C3_Å": 2.31, "bonded": "C to 3 Rh (×2)"}, "after": {"eV_against_the_top_on_the_structures_mesh": -1.09, "parting_C1–C3_Å": 2.89, "bonded": "C to 3 Rh (×2)"}}, "at_the_top": {"bonds_to_the_slab_Å": {"C1–Rh(s)": [1.87, 1.97, 2.39], "C3–Rh(s)": [1.91, 1.98, 2.06]}, "own_bonds_Å": {"C1–H2": 1.1, "C3–H4": 1.1}, "bader_charge_e": -0.49, "bader_charges_e": {"C1": -0.31, "H2": 0.09, "C3": -0.35, "H4": 0.08}, "work_function_eV": {"clean": 5.15, "with_it": 4.87}, "d_band_centre_of_the_bonded_atoms_when_clean_eV": -1.73, "largest_move_of_a_slab_atom_Å": 0.28, "wavenumbers_cm-1": "213i 342 480 530 553 616 656 666 792 834 2946 3005", "structure_Å": "C1 0.00 0.00 0.68; H2 -0.17 -0.24 1.74; C3 -0.40 2.25 1.01; H4 -0.63 2.08 2.08; Rh(s) 1.11 -0.68 -0.66; Rh(s) -1.11 1.09 -0.53; Rh(s) 1.34 1.90 0.14; Rh(s) -0.75 3.87 0.08"}}, "notes": ["No barrier was sought between the gas and its adsorbed state."], "run_times": ["a search for a fragment's poses with the learned potential PET-MAD (76 atoms): 130 s on 16 vCPUs (AMD EPYC).", "a search for a step's saddles with the learned potential PET-MAD (76 atoms): 770 s on 16 vCPUs (Intel Xeon).", "rev-vdW-DF2 search for a saddle and its ends in our DFT code, with the learned potential PET-MAD choosing the steps, 2 runs (76 atoms): 783 to 1,737 s each on 16 vCPUs (AMD EPYC, Intel Xeon).", "rev-vdW-DF2 relaxation of a slab in our DFT code (72 atoms): 34 s on 16 vCPUs (AMD EPYC).", "rev-vdW-DF2 single point on a slab in our DFT code, with a search for lower electronic states, 3 runs (72 to 76 atoms): 25 to 413 s each on 16 vCPUs (AMD EPYC).", "r²SCAN+rVV10 single point on a slab in our DFT code, with a search for lower electronic states, 2 runs (72 to 76 atoms): 122 to 689 s each on 16 vCPUs (AMD EPYC, Intel Xeon).", "optB88-vdW single point on a slab in our DFT code, with a search for lower electronic states, 2 runs (72 to 76 atoms): 38 to 75 s each on 16 vCPUs (AMD EPYC).", "RPBE single point on a slab in our DFT code, with a search for lower electronic states, 2 runs (72 to 76 atoms): 29 to 37 s each on 16 vCPUs (AMD EPYC).", "searches for saddles and their ends with a learned potential, and not DFT (76 atoms): 16 s on one shared H100.", "rev-vdW-DF2 force constants of an adsorbate by finite differences in our DFT code (76 atoms): 408 s on 16 vCPUs (AMD EPYC)."]}